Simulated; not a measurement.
{"formula": "CaNi4C", "space_group": "P6/mmm", "property": "Bader charges", "method": {"name": "r²SCAN, with Bader's analysis of the density", "program": "our DFT code", "known_error": "In our tests on over 100 crystals, our DFT code's and VASP's mean charges of an element differed by 0.01 e in the median, and by about 0.3 e at most, in perchlorates, where our DFT code's match a calculation with all the electrons."}, "notes": ["Sites are numbered by element in the order of the structure's list, and are given only where an element's atoms differ by 0.05 e or more.", "A Bader charge is not an oxidation state: in a salt it's usually smaller, and in an alloy it also counts how the atoms share the space.", "Our own script averages the atoms' charges, and gives any maximum of the density on a bond between two like atoms of a non-metal or metalloid to those atoms.", "Electrons between the atoms, as in an electride, count as an atom's unless the density has a maximum there."], "caution": "The crystal's structure or ground state is in some doubt; see the notes after the results.", "structure": {"cell": {"a": 5.014, "c": 6.62}, "sites": [["Ca", "1a", 0, 0, 0], ["Ca", "1b", 0, 0, 0.5], ["Ni", "2c", "1/3", "2/3", 0], ["Ni", "6i", 0.5, 0, 0.3053], ["C", "2d", "1/3", "2/3", 0.5]], "relaxed_in": "r²SCAN", "starting_structure": "a calculated one, made by putting other elements into a structure from the Materials Project or the Crystallography Open Database and relaxing it with the learned potential PET-OMat"}, "values": {"mean_charges_e": {"Ca": 1.33, "Ni": -0.09, "C": -0.97}, "charges_of_unlike_sites_e": {"Ni1": -0.3, "Ni2": -0.02}, "mean_basin_volumes_Å3": {"Ca": 12.1, "Ni": 12.9, "C": 8.4}}, "ground_state": {"method": "r²SCAN", "program": "our DFT code", "energy_above_hull_meV_per_atom": 20, "magnetic_order": "antiferromagnetic"}, "notes_on_the_results": {"notes": ["The remaining notes are on the crystal's structure and ground state.", "Only some starts reach its moments, and DFT often gives such a metal moments that the real one lacks, so this one's may not be real."]}, "run_times": {"this_property": ["Our DFT code, r²SCAN single point with Bader charges (24 atoms, 400 k-points, spin-polarised): 56 s on 16 vCPUs (AMD EPYC)."]}}